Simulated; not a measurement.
{"material": "amorphous SiO₂/largely crystalline HfO₂ with an oxide layer of 75% Nb and 25% Li", "family": "dipole layers between amorphous silica and largely crystalline hafnia", "design": {"dopant": "Li", "codopant": "Nb", "share": 75}, "added_cations_1e14_per_cm2": {"Li": 1.81, "Nb": 5.44}, "method": "Learned potentials made this structure. NEP89 quenched the two films, and PET-MAD relaxed them, and then, with every mass set to 25 u, melted the middle of the stack at 5000 K, held it at 3200 K for 4.5 ps, cooled it to 1400 K in 9 ps and then to 100 K, and relaxed it. r²SCAN at 500 eV (PAW, Γ point, dipole correction) then relaxed it for up to 12 steps, towards 0.12 eV/Å. Atoms tagged 0 stayed where the potentials put them, and those tagged 2 moved as one body. The undoped stacks' and crystalline oxides' values were calculated beforehand in the DFT code, with the same PAW files. A threshold shift is the vacuum step of a blank, which is the same stack with a layer of HfO₂, less this stack's.", "check_against_measurements": "This method missed its check: for six elements, differences between mean shifts were 0.32 V off, where 0.25 was allowed and predicting no change gives 0.44. That supports a large change's direction, and not its size. The other quantities are unchecked. No measured shift was compared for Li. No measured shift was compared for Nb.", "limits": "There is no silicon channel, gate metal or fixed charge, and the layer was put at the interface by hand. The potentials have no explicit long-range electrostatics. PET-MAD's energies favour large dipoles more than r²SCAN's do, so it probably exaggerates differences between layers. The slab's free faces can set its gap. The melt's height is fixed by an assumed volume for each oxide, which the added thickness mostly repeats.", "note": "This is one small glass. Its step scatters from glass to glass by 0.6 to 1.2 V, depending on the layer, so only the mean of many is a prediction. A state's shares are as the DFT code divides it among the atoms, and another division would give other shares.", "zero_of_the_shifts": "The blank only adds HfO₂ to HfO₂, which should shift nothing, yet its vacuum step lies 0.26 ± 0.05 V from that of the stack with no layer, for an unknown cause. So the zero of these shifts is unsure by about that much, and those from the blank were mostly more negative than the measured ones.", "threshold_shift_of_all_cells_V": {"mean": -0.38, "standard_error": 0.066, "cells": 128, "mean_from_the_stack_with_no_layer": -0.116}, "r2SCAN": {"vacuum_step_hafnia_less_silica_eV": -1.3, "slab_gap_eV": 3.138, "highest_filled_state_shares": {"O": 0.95, "Si": 0.0, "Hf": 0.04, "Nb": 0.0, "Li": 0.01}, "lowest_empty_state_shares": {"O": 0.31, "Si": 0.0, "Hf": 0.03, "Nb": 0.64, "Li": 0.0}, "threshold_shift_V": -0.22, "largest_force_left_eV_per_angstrom": 0.099, "dopants": {"Li": {"effective_coordination_number": 3.88, "oxygen_bond_angstrom": 1.969, "share_of_its_oxygens_on_Si": 0.25, "share_of_its_oxygens_on_Hf": 0.5}, "Nb": {"effective_coordination_number": 4.85, "oxygen_bond_angstrom": 1.936, "share_of_its_oxygens_on_Si": 0.19, "share_of_its_oxygens_on_Hf": 0.62}}, "Si_O_Si_bridges": 45, "oxygens_on_one_Si": 6, "O_O_bonds": 0}, "structure_from_the_learned_potentials": {"cell_angstrom": [10.5, 10.5, 29.0], "elements": "O Si O Si O O O Si O O Si Si O O Si Si O Si O Si O O O O O O Si O O Si Si O Si O O O O O O O O O Si O Si Si Si Si O O O O O O O O Si Si O O O O Si Si O O Si O O O O Si O O Hf O Hf O O O O O O O Hf Hf O Hf O O O O O O O O O O O Hf O Hf O O O Hf Hf O Hf O Hf O O O O Hf O O O O O Hf Hf Hf O Hf O Hf O O O O O Hf Hf O Hf Hf Hf O Hf O Hf O O O Nb O O O Nb O O O O Li O O Nb Nb O O Nb O O O Nb Li", "tags": "100110101110011100010110001110011100100000011001011110001000101100111110121121111111111222122111222222212111222122212121222111112221211222211122111111111111111111111111", "positions_angstrom": [[5.715, 1.356, 12.228], [8.084, 5.656, 6.476], [2.458, 1.23, 7.672], [0.174, 1.239, 11.912], [4.112, 6.202, 9.811], [4.621, 7.228, 5.381], [2.554, 3.05, 9.731], [8.967, 0.831, 7.061], [1.333, 9.315, 16.723], [5.783, 8.292, 10.456], [3.213, 3.542, 11.143], [7.81, 8.662, 6.678], [7.625, 8.585, 8.311], [8.381, 6.878, 10.664], [3.117, 6.445, 11.078], [6.592, 9.233, 9.424], [8.011, 5.58, 8.105], [2.859, 3.557, 5.643], [8.404, 7.239, 6.149], [8.049, 7.199, 12.236], [5.014, 1.647, 7.119], [8.077, 8.836, 12.478], [10.342, 2.719, 11.399], [6.356, 9.006, 6.046], [0.539, 3.223, 7.841], [4.599, 8.04, 7.845], [6.035, 2.528, 11.141], [9.235, 4.608, 10.313], [9.339, 1.603, 15.499], [5.016, 5.669, 5.795], [3.93, 6.607, 8.271], [3.887, 0.585, 14.003], [1.23, 7.398, 9.085], [2.668, 4.996, 11.598], [9.648, 1.973, 6.112], [4.716, 5.544, 7.373], [0.881, 0.566, 10.594], [10.43, 6.488, 8.829], [6.643, 5.344, 5.711], [5.637, 10.237, 8.634], [2.336, 6.854, 8.029], [2.965, 3.714, 7.255], [6.07, 1.26, 8.266], [7.515, 3.064, 11.426], [5.401, 7.991, 12.021], [10.417, 3.417, 6.322], [4.815, 8.59, 6.315], [8.541, 9.921, 11.395], [9.85, 0.458, 8.355], [7.353, 10.306, 10.399], [2.789, 2.539, 12.326], [0.926, 1.031, 13.302], [1.788, 7.218, 10.599], [3.967, 4.629, 5.048], [7.546, 1.38, 7.619], [0.984, 8.976, 8.92], [5.391, 0.361, 13.464], [3.644, 0.997, 6.53], [3.87, 9.921, 6.1], [9.304, 4.615, 6.091], [4.835, 3.619, 11.218], [1.226, 3.705, 5.34], [8.989, 5.927, 9.431], [9.025, 3.64, 11.598], [8.76, 9.914, 6.273], [3.258, 1.998, 5.284], [0.106, 10.137, 9.516], [5.468, 9.329, 12.929], [5.953, 2.132, 9.584], [9.116, 4.053, 13.159], [9.16, 0.646, 12.196], [2.073, 2.758, 8.207], [2.78, 5.458, 17.122], [3.182, 9.056, 22.13], [7.748, 4.6, 17.33], [1.609, 7.618, 20.316], [1.43, 7.942, 22.415], [9.974, 8.981, 19.246], [9.051, 5.376, 15.868], [9.702, 9.222, 15.154], [8.236, 10.282, 17.028], [9.159, 5.199, 18.767], [4.411, 5.543, 19.716], [1.158, 3.563, 14.672], [3.145, 1.632, 19.745], [3.264, 8.99, 19.793], [8.172, 7.505, 20.087], [10.18, 0.028, 23.518], [8.429, 4.126, 23.944], [4.928, 4.126, 23.952], [6.414, 7.912, 18.162], [8.432, 1.32, 23.893], [1.432, 9.38, 23.942], [6.636, 4.714, 18.994], [3.573, 2.997, 15.215], [1.136, 2.336, 20.213], [10.179, 9.056, 22.129], [8.428, 9.378, 23.944], [4.929, 6.569, 23.895], [3.181, 5.276, 23.52], [10.177, 1.279, 21.934], [3.182, 0.025, 23.521], [1.427, 6.57, 23.887], [4.963, 8.059, 20.399], [1.426, 1.322, 23.891], [10.358, 0.36, 20.022], [2.583, 5.976, 19.19], [3.332, 7.758, 18.274], [6.68, 0.026, 23.52], [3.182, 3.806, 22.129], [8.428, 2.69, 22.418], [7.998, 0.064, 19.653], [6.676, 3.807, 22.131], [3.182, 1.279, 21.938], [4.93, 9.377, 23.948], [10.226, 3.474, 19.068], [6.674, 6.53, 21.938], [4.096, 0.086, 19.051], [6.677, 9.058, 22.128], [1.752, 10.368, 20.12], [10.179, 6.528, 21.934], [8.428, 7.941, 22.418], [6.678, 5.275, 23.522], [9.712, 3.619, 14.984], [5.036, 2.444, 20.232], [10.205, 6.798, 19.558], [8.25, 2.709, 17.979], [6.21, 6.491, 19.839], [1.432, 4.128, 23.944], [3.181, 6.529, 21.937], [4.933, 1.32, 23.897], [8.686, 2.597, 20.338], [8.431, 6.567, 23.888], [2.232, 3.632, 16.58], [2.187, 7.488, 16.548], [10.181, 3.804, 22.129], [4.93, 7.939, 22.419], [1.431, 2.69, 22.417], [10.181, 5.276, 23.517], [0.279, 3.585, 17.158], [6.982, 1.811, 19.543], [3.074, 2.972, 18.283], [4.929, 2.689, 22.421], [6.678, 1.281, 21.937], [0.764, 6.963, 15.179], [8.957, 7.682, 17.244], [9.475, 7.328, 15.254], [0.907, 6.859, 18.0], [6.48, 6.866, 12.512], [6.1, 5.618, 16.526], [0.161, 0.22, 16.374], [10.465, 1.003, 18.131], [7.127, 7.974, 15.243], [9.031, 6.772, 13.441], [4.089, 7.726, 15.684], [7.872, 9.563, 14.376], [6.512, 0.571, 14.681], [7.445, 3.283, 15.668], [5.798, 7.391, 16.323], [7.379, 1.492, 16.237], [1.581, 1.3, 15.861], [3.925, 7.351, 12.14], [8.196, 8.945, 18.422], [0.946, 4.99, 19.829], [9.625, 9.245, 10.443], [6.176, 1.45, 17.647], [2.531, 1.931, 14.087], [4.839, 3.926, 18.918]]}, "structure_after_r2SCAN": {"cell_angstrom": [10.5, 10.5, 29.0], "elements": "O Si O Si O O O Si O O Si Si O O Si Si O Si O Si O O O O O O Si O O Si Si O Si O O O O O O O O O Si O Si Si Si Si O O O O O O O O Si Si O O O O Si Si O O Si O O O O Si O O Hf O Hf O O O O O O O Hf Hf O Hf O O O O O O O O O O O Hf O Hf O O O Hf Hf O Hf O Hf O O O O Hf O O O O O Hf Hf Hf O Hf O Hf O O O O O Hf Hf O Hf Hf Hf O Hf O Hf O O O Nb O O O Nb O O O O Li O O Nb Nb O O Nb O O O Nb Li", "tags": "100110101110011100010110001110011100100000011001011110001000101100111110121121111111111222122111222222212111222122212121222111112221211222211122111111111111111111111111", "positions_angstrom": [[5.696, 1.33, 12.161], [8.084, 5.656, 6.476], [2.458, 1.23, 7.672], [0.16, 1.194, 11.874], [4.081, 6.159, 9.802], [4.621, 7.228, 5.381], [2.561, 3.054, 9.718], [8.967, 0.831, 7.061], [1.321, 9.186, 16.591], [5.762, 8.228, 10.382], [3.216, 3.52, 11.135], [7.81, 8.662, 6.678], [7.625, 8.585, 8.311], [8.362, 6.861, 10.612], [3.085, 6.401, 11.068], [6.578, 9.215, 9.409], [8.011, 5.58, 8.105], [2.859, 3.557, 5.643], [8.404, 7.239, 6.149], [8.02, 7.153, 12.179], [5.014, 1.647, 7.119], [8.077, 8.78, 12.45], [10.35, 2.682, 11.374], [6.356, 9.006, 6.046], [0.539, 3.223, 7.841], [4.599, 8.04, 7.845], [6.03, 2.529, 11.117], [9.258, 4.588, 10.282], [9.307, 1.451, 15.359], [5.016, 5.669, 5.795], [3.93, 6.607, 8.271], [3.875, 0.466, 13.905], [1.227, 7.397, 9.08], [2.652, 4.958, 11.616], [9.648, 1.973, 6.112], [4.716, 5.544, 7.373], [0.887, 0.543, 10.565], [10.43, 6.488, 8.829], [6.643, 5.344, 5.711], [5.637, 10.237, 8.634], [2.336, 6.854, 8.029], [2.965, 3.714, 7.255], [6.07, 1.26, 8.266], [7.523, 3.039, 11.38], [5.382, 7.924, 11.941], [10.417, 3.417, 6.322], [4.815, 8.59, 6.315], [8.528, 9.88, 11.379], [9.85, 0.458, 8.355], [7.327, 10.27, 10.406], [2.78, 2.452, 12.251], [0.908, 0.913, 13.251], [1.765, 7.187, 10.595], [3.967, 4.629, 5.048], [7.546, 1.38, 7.619], [0.984, 8.976, 8.92], [5.377, 0.289, 13.351], [3.644, 0.997, 6.53], [3.87, 9.921, 6.1], [9.304, 4.615, 6.091], [4.835, 3.622, 11.227], [1.226, 3.705, 5.34], [8.996, 5.911, 9.413], [9.033, 3.61, 11.552], [8.76, 9.914, 6.273], [3.258, 1.998, 5.284], [0.093, 10.124, 9.505], [5.474, 9.274, 12.809], [5.932, 2.153, 9.56], [9.116, 4.019, 13.106], [9.139, 0.621, 12.156], [2.073, 2.758, 8.207], [2.71, 5.335, 16.922], [3.044, 8.874, 21.928], [7.64, 4.465, 17.131], [1.487, 7.453, 20.106], [1.292, 7.76, 22.214], [9.847, 8.843, 19.041], [9.019, 5.255, 15.742], [9.689, 9.091, 15.057], [8.123, 10.135, 16.861], [9.034, 5.039, 18.581], [4.3, 5.398, 19.535], [1.138, 3.417, 14.528], [3.007, 1.465, 19.56], [3.122, 8.829, 19.597], [8.048, 7.36, 19.901], [10.043, -0.153, 23.316], [8.291, 3.944, 23.742], [4.79, 3.944, 23.75], [6.306, 7.74, 17.957], [8.294, 1.139, 23.691], [1.295, 9.198, 23.74], [6.507, 4.573, 18.775], [3.561, 2.873, 15.127], [1.004, 2.184, 20.03], [10.042, 8.874, 21.927], [8.291, 9.196, 23.742], [4.792, 6.387, 23.693], [3.044, 5.094, 23.318], [10.039, 1.097, 21.732], [3.044, -0.156, 23.319], [1.289, 6.388, 23.685], [4.836, 7.911, 20.198], [1.288, 1.14, 23.689], [10.225, 0.202, 19.841], [2.47, 5.8, 18.993], [3.241, 7.589, 18.094], [6.543, -0.155, 23.319], [3.045, 3.624, 21.928], [8.291, 2.509, 22.216], [7.855, -0.096, 19.463], [6.538, 3.625, 21.929], [3.044, 1.098, 21.736], [4.793, 9.195, 23.746], [10.108, 3.316, 18.883], [6.537, 6.348, 21.737], [3.912, -0.071, 18.807], [6.54, 8.876, 21.926], [1.61, 10.208, 19.953], [10.042, 6.347, 21.732], [8.291, 7.76, 22.216], [6.541, 5.093, 23.32], [9.698, 3.478, 14.903], [4.903, 2.262, 20.036], [10.089, 6.65, 19.302], [8.151, 2.571, 17.791], [6.088, 6.347, 19.641], [1.295, 3.946, 23.742], [3.044, 6.348, 21.735], [4.796, 1.138, 23.695], [8.572, 2.416, 20.139], [8.294, 6.386, 23.686], [2.175, 3.507, 16.431], [2.163, 7.359, 16.347], [10.043, 3.622, 21.927], [4.792, 7.757, 22.217], [1.294, 2.509, 22.215], [10.043, 5.094, 23.315], [0.196, 3.45, 16.977], [6.854, 1.655, 19.359], [2.948, 2.886, 18.166], [4.791, 2.507, 22.219], [6.541, 1.099, 21.735], [0.737, 6.821, 14.995], [8.874, 7.509, 17.116], [9.457, 7.179, 15.158], [0.818, 6.717, 17.778], [6.456, 6.803, 12.436], [6.036, 5.47, 16.259], [0.138, 0.077, 16.223], [10.361, 0.871, 17.963], [7.097, 7.866, 15.095], [9.004, 6.673, 13.349], [4.035, 7.612, 15.467], [7.867, 9.463, 14.33], [6.5, 0.47, 14.552], [7.427, 3.153, 15.469], [5.736, 7.247, 16.107], [7.349, 1.377, 16.098], [1.567, 1.177, 15.769], [3.902, 7.311, 12.115], [8.067, 8.798, 18.247], [0.818, 4.842, 19.615], [9.616, 9.223, 10.422], [6.085, 1.323, 17.467], [2.523, 1.807, 13.997], [4.721, 3.769, 18.769]]}, "run_times": ["melt and quench of 2 cells with the learned potential PET-MAD, 64 runs (168 atoms): 2,368 to 6,025 s each on 4 vCPUs (AMD EPYC, Intel Xeon).", "r²SCAN relaxation, 128 runs (168 atoms): 86 to 1,017 s each on 16 vCPUs (AMD EPYC, Intel Xeon).", "HSE06 single point, 4 runs (168 atoms): 381 to 480 s each on 16 vCPUs (AMD EPYC)."]}